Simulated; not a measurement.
{"reaction": "[FeF₃(H₂O)₃]⁻ + F⁻ ⇌ [FeF₄(H₂O)₂]²⁻ + H₂O", "what": "Binding of F⁻, to give Fe(II) with 4 × fluoride, at a net charge of −2", "ligand": {"name": "fluoride", "as_a_neutral_molecule": "HF", "SMILES_without_its_movable_protons,_and_with_its_donors_numbered": "[F-:1]"}, "about": "An equilibrium in water at 25 °C and infinite dilution, of the sort that decides what wet etches, cleans and polishes dissolve and keep in solution. A complex here has one central atom, and is given in its lowest form found, with whatever number of bound waters that has. Ions and ligands are crossed to fill series, so many of these species would really precipitate, polymerise or react further, or form too slowly to be seen, and none of that is considered.", "series": ["Binding of F⁻, to give M(II) with 4 × fluoride, at a net charge of −2", "Binding of L, with a charge of −1, to give Fe(II) with 4 × L, at a net charge of −2", "Binding of F⁻, to give Fe(II) with n × fluoride, at a net charge of +2 − n"], "method": {"solvent": "There are two models of the water, both inside a continuum. The fuller one gives each solute 12 explicit outer waters, beyond any that are bound to its centre. The other has no outer waters. The continuum has no hydrogen bonds, and hydrates small or highly charged ions too weakly, so without outer waters a reaction that neutralises charge is often too favourable by many powers of ten.", "structures": "The learned potential OrbMol-v2, with a cheap continuum and corrections from DFT, searched the number of bound waters, the donors, the protons' places, the shape and the conformation. The lowest forms were then relaxed in B3LYP-D4 by PySCF, in C-PCM water with SMD's radii, with def2-SVP on H to F, def2-TZVP on heavier atoms (less the main groups' f functions), and diffuse functions on N, chalcogens and halogens. They were ranked by their free energy in ωB97M-V, the main method, less 8 kJ/mol for each bound water, which is our estimate of its gain from outer waters. The lowest was given outer waters, as were any close second and any likely form with one or two more bound waters, which may last only among outer ones. The lowest of those was then taken, by that method and the potential's vibrations, or by DFT's own where those were in doubt. It's used in every method. The model with no outer waters uses the form from which that cluster was begun, which needn't be its own lowest. Except under its clusters, a species is described below as it is with no outer waters.", "outer_waters": "The learned potential searched about 250 arrangements of the outer waters on that form, and B3LYP-D4 relaxed the whole of the likeliest cluster in which the solute keeps its protons and ligands. Its vibrations are from one-sided differences of DFT's forces, less the potential's estimate of their anharmonic error. A solute X has the chemical potential of X(H₂O)₁₂, less that of (H₂O)₁₂ at a twelfth of the liquid's concentration. One minimum so stands for the liquid's many arrangements. Bound waters may come off as it relaxes, which leaves more than 12 outer ones, and those further ones are subtracted at water's own chemical potential. The solute's conformation isn't searched again among the waters, so it may keep an inner hydrogen bond that they would really open. A free ligand, or an ion with only water's ligands, usually has the mean of two or three independent searches. Any CCSD(T) value with outer waters is ωB97M-V's, plus what CCSD(T) changes in the reaction without them, in which each proton is for this counted as H₃O⁺ less H₂O. There is none if a species has another form among the waters.", "free_energies": "All methods share the terms for nuclear motion: a rigid rotor with B3LYP-D4's unscaled harmonic vibrations, from differences of its forces, with Grimme's free-rotor entropy for modes under about 100 cm⁻¹. Small imaginary wavenumbers, which waters' nearly free turns often give, count as real. The terms include the spin's multiplicity and the symmetry number, which for a complex and its clusters is that of its donors on the nearest ideal polyhedron, halved if it's chiral and its ligand isn't. A linear complex has the whole molecule's, if that is larger. Other forms, conformers and orbital degeneracy aren't counted. Solutes are at 1 mol/L, and water is the pure liquid.", "stand_ins": "So it searched again, with a closed-shell element standing in for the centre, for the forms and outer waters of [FeF₃(H₂O)₂]⁻, and for the forms and outer waters of [FeF₄]²⁻. DFT relaxed both results with the real element, and the second was taken if it was clearly lower or a new form.", "energies": "Final energies are single points by PySCF, in the def2-TZVPD basis with density fitting, in SMD's continuum of water at 25 °C, with SMD18's radii for Br and I and at least 2 Å for each metal. Elements past Kr have def2's scalar-relativistic core potentials, and there is no other relativity, no spin–orbit coupling and no counterpoise correction. The second continuum is C-PCM, with 1.2 times the van der Waals radii (1.32 Å for H, and at least 2.4 Å for metals) and no surface tensions. The values in a vacuum are on the same structures. There most ions with two or more negative charges don't bind their last electrons, which only the basis holds in. Open shells are unrestricted. Several fillings of the centre's open shell were tried where its levels lie close.", "water": "With outer waters, a water molecule's chemical potential is the step from (H₂O)₁₂ to (H₂O)₁₃, by the means of about 16 searches of each. Without them, it's that of one molecule in the continuum, at 55.34 mol/L.", "properties": "Charges, spins and Wiberg's bond orders are of ωB97M-V's orbitals in SMD, in intrinsic atomic orbitals that are built on the free atoms' Hartree–Fock orbitals. The frontier levels are that calculation's too, where the lowest empty one is often a diffuse state, and the dipole is about the centre of mass.", "tests": "Of 464 species that were searched again with twice the starts, 13 came out over 14 kJ/mol lower with outer waters, which is 2.5 powers of ten in a constant, and 13 as much higher. The largest fall was 25 kJ/mol. Of 925 searches of outer waters on ions that had several, 1 ended over 25 kJ/mol above their middle one, or the lower of two. Such a stray is left out, but wouldn't be noticed in a complex with a ligand, which nearly always has only one. In 189 reactions with no outer waters, ωB97M-V/def2-QZVPPD was 2.9 kJ/mol from the main method on average (4.2% of their free energies' mean size). In 189 reactions with no outer waters, ωB97M-V by Psi4 was 0.9 kJ/mol from the main method on average (1.3% of their free energies' mean size).", "runs": "The runs below include those on rival forms, whose warnings needn't apply to the forms that are used."}, "doubts": ["Some of these results are doubtful; see the notes after them."], "results": [{"model": "with 12 outer waters", "equation": "[FeF₃(H₂O)₃]⁻ + F⁻ ⇌ [FeF₄(H₂O)₂]²⁻ + H₂O", "known_error": "Against 553 binding constants that were measured, or follow from measured constants, ωB97M-V's values with 12 outer waters were 2.5 powers of ten off on average (50% of their mean size), with a mean error of +1.8. The other methods' average misses were: PBE0-D3(BJ) 3.3, r²SCAN-D4 2.9, CCSD(T) 2.5 (on 131). Between like-charged cases that differ only in the ion or the ligand, the 2741 changes were off by 67% of their measured mean size, and 92% of the 1754 of a power of ten or more had the right sign. Within one oxidation state, the 2708 changes were off by 67% of their measured mean size, and 92% of the 1736 of a power of ten or more had the right sign. The check of ωB97M-V, whose marks were 2 powers of ten, 50% and 85%, was missed. For the 270 with a ligand that we class, like this one, as binding by one donor, the mean error was +0.3, with a standard deviation of 1.9. For the 12 with this case's charges, the mean error was −0.8, with a standard deviation of 2.0. For the 8 with this ion, the mean error was +4.6, with a standard deviation of 3.8. For the 44 with this ligand, the mean error was +0.1, with a standard deviation of 1.5.", "scatter": "Independent searches of one solute's outer waters scatter by about 6 kJ/mol, which here is a standard deviation of about 1.5 in the value.", "log₁₀ K of binding": {"ωB97M-V": -3.6, "PBE0-D3(BJ)": -4.0, "r²SCAN-D4": -3.7}, "agreement": "The 3 methods agree in sign, and span 0.4, or 11% of ωB97M-V's value. They share the structures and the model of the water, whose errors aren't in that spread."}, {"model": "with no outer waters", "equation": "[FeF₃(H₂O)₂]⁻ + F⁻ ⇌ [FeF₄]²⁻ + 2 H₂O", "known_error": "Against 553 binding constants that were measured, or follow from measured constants, ωB97M-V's values with no outer waters were 9.3 powers of ten off on average (185% of their mean size), with a mean error of +9.3. The other methods' average misses were: PBE0-D3(BJ) 10.0, r²SCAN-D4 10.1, LC-ωPBE-D3(BJ) 10.4, CCSD(T) 9.1 (on 188). Between like-charged cases that differ only in the ion or the ligand, the 2741 changes were off by 121% of their measured mean size, and 93% of the 1754 of a power of ten or more had the right sign. Within one oxidation state, the 2708 changes were off by 120% of their measured mean size, and 93% of the 1736 of a power of ten or more had the right sign. The check of ωB97M-V, whose marks were 2 powers of ten, 50% and 85%, was missed. For the 270 with a ligand that we class, like this one, as binding by one donor, the mean error was +6.9, with a standard deviation of 5.1. For the 12 with this case's charges, the mean error was +3.5, with a standard deviation of 5.4. For the 8 with this ion, the mean error was +8.9, with a standard deviation of 8.7. For the 44 with this ligand, the mean error was +14.4, with a standard deviation of 3.7.", "log₁₀ K of binding": {"ωB97M-V": 8.9, "PBE0-D3(BJ)": 9.7, "r²SCAN-D4": 10.7, "LC-ωPBE-D3(BJ)": 9.3}, "agreement": "The 4 methods agree in sign, and span 1.8, or 20% of ωB97M-V's value. They share the structures and the model of the water, whose errors aren't in that spread.", "in_another_continuum": {"ωB97M-V in C-PCM": 8.4}}], "free_energy's_parts_kJ_per_mol": {"ωB97M-V energy in a vacuum": 203.2, "ωB97M-V SMD solvation": -230.5, "B3LYP-D4 nuclear motion, with spin and symmetry": -23.5, "total with no outer waters": -50.8, "ωB97M-V change to the model with outer waters": 71.3, "total with 12 outer waters": 20.6}, "species": [{"species": "[FeF₃(H₂O)₂]⁻", "spin": "quintet", "spins_tried": ["quintet"], "ωB97M-V_⟨S²⟩": 6.006, "coordination_number": 5, "shape": "trigonal bipyramidal", "opposite_each_other": ["H₂O and H₂O"], "bonds_to_the_centre": [{"donor": "F", "B3LYP-D4_lengths_Å": [1.935, 1.942, 2.015], "ωB97M-V_bond_orders": [0.28, 0.27, 0.21]}, {"donor": "H₂O", "B3LYP-D4_lengths_Å": [2.284, 2.285], "ωB97M-V_bond_orders": [0.12, 0.12]}], "ωB97M-V_charges_e": {"Fe": 1.43, "F, on average": -0.85, "H₂O, on average": 0.06}, "ωB97M-V_spin_on_the_centre": 3.76, "most_positive_proton": {"on": "O", "ωB97M-V_charge_e": 0.424, "B3LYP-D4_bond_length_Å": 0.97}, "ωB97M-V_levels_eV": {"highest filled": -7.552, "lowest empty": 0.778}, "ωB97M-V_dipole_D": 5.04, "ωB97M-V_SMD_solvation_energy_kJ_per_mol": -356.9, "B3LYP-D4_zero_point_energy_kJ_per_mol": 135.0, "symmetry_number": 6, "searched": {"relaxations by the learned potential": 704, "constitutions ranked by DFT": 24, "forms that DFT began to relax": 24}, "other_forms": [{"form": "[FeF₃(H₂O)]⁻", "spin": "quintet", "shape": "tetrahedral", "donors": {"F": 3, "H₂O": 1}, "free_energy_above_it_with_no_outer_waters_kJ_per_mol": {"ωB97M-V": -5.4, "PBE0-D3(BJ)": -10.4, "r²SCAN-D4": -12.2, "LC-ωPBE-D3(BJ)": -9.5}}, {"form": "[FeF₃(H₂O)₃]⁻", "spin": "quintet", "shape": "octahedral", "donors": {"F": 3, "H₂O": 3}, "free_energy_above_it_with_no_outer_waters_kJ_per_mol": {"ωB97M-V": 20.0, "PBE0-D3(BJ)": 21.7, "r²SCAN-D4": 15.1, "LC-ωPBE-D3(BJ)": 25.8}}], "forms_compared_with_outer_waters": {"about": "Each is from its own search, and as DFT left it. Their free energies are by ωB97M-V and the learned potential's vibrations, and are unsure by about 10 kJ/mol. ", "forms": [{"form": "[FeF₃(H₂O)₃]⁻", "spin": "quintet", "shape": "octahedral", "donors": {"F": 3, "H₂O": 3}, "free_energy_kJ_per_mol": 0}, {"form": "[FeF₃(H₂O)₂]⁻", "spin": "quintet", "shape": "trigonal bipyramidal", "donors": {"F": 3, "H₂O": 2}, "free_energy_kJ_per_mol": 17}, {"form": "[FeF₃(H₂O)]⁻", "spin": "quintet", "shape": "tetrahedral", "donors": {"F": 3, "H₂O": 1}, "free_energy_kJ_per_mol": 38}]}, "its_clusters_with_outer_waters": [{"its_form_in_this_cluster": {"form": "[FeF₃(H₂O)₃]⁻", "spin": "quintet", "shape": "octahedral", "donors": {"F": 3, "H₂O": 3}}, "hydrogen_bonds_given_to_the_outer_waters": 6, "hydrogen_bonds_taken_from_them": 8, "ωB97M-V_charge_on_them_e": -0.23, "B3LYP-D4_bonds_to_the_centre_Å": {"F": [2.009, 2.038, 2.15], "H₂O": [2.196, 2.244, 2.273]}, "ωB97M-V_chemical_potential_less_that_with_no_outer_waters_kJ_per_mol": -82.4}]}, {"species": "F⁻", "spin": "singlet", "ωB97M-V_most_negative_donor's_charge_e": -1.0, "ωB97M-V_levels_eV": {"highest filled": -10.196, "lowest empty": 3.901}, "ωB97M-V_dipole_D": 0.0, "ωB97M-V_SMD_solvation_energy_kJ_per_mol": -358.7, "B3LYP-D4_zero_point_energy_kJ_per_mol": 0.0, "symmetry_number": 1, "its_clusters_with_outer_waters": [{"hydrogen_bonds_given_to_the_outer_waters": 0, "hydrogen_bonds_taken_from_them": 5, "ωB97M-V_charge_on_them_e": -0.36, "ωB97M-V_chemical_potential_less_that_with_no_outer_waters_kJ_per_mol": -73.5}, {"hydrogen_bonds_given_to_the_outer_waters": 0, "hydrogen_bonds_taken_from_them": 4, "ωB97M-V_charge_on_them_e": -0.35, "ωB97M-V_chemical_potential_less_that_with_no_outer_waters_kJ_per_mol": -68.4}, {"hydrogen_bonds_given_to_the_outer_waters": 0, "hydrogen_bonds_taken_from_them": 4, "ωB97M-V_charge_on_them_e": -0.33, "ωB97M-V_chemical_potential_less_that_with_no_outer_waters_kJ_per_mol": -70.5}]}, {"species": "[FeF₄]²⁻", "spin": "quintet", "spins_tried": ["quintet"], "ωB97M-V_⟨S²⟩": 6.015, "coordination_number": 4, "shape": "distorted tetrahedral", "bonds_to_the_centre": [{"donor": "F", "B3LYP-D4_lengths_Å": [1.967, 1.968, 1.968, 1.968], "ωB97M-V_bond_orders": [0.25, 0.25, 0.25, 0.25]}], "ωB97M-V_charges_e": {"Fe": 1.42, "F, on average": -0.85}, "ωB97M-V_spin_on_the_centre": 3.75, "ωB97M-V_levels_eV": {"highest filled": -7.343, "lowest empty": 0.996}, "ωB97M-V_dipole_D": 0.02, "ωB97M-V_SMD_solvation_energy_kJ_per_mol": -884.5, "B3LYP-D4_zero_point_energy_kJ_per_mol": 13.6, "B3LYP-D4_symmetric_stretch_of_the_bonds_to_the_centre_cm⁻¹": 420, "symmetry_number": 12, "searched": {"relaxations by the learned potential": 704, "constitutions ranked by DFT": 14, "forms that DFT began to relax": 17}, "B3LYP-D4_harmonic_wavenumbers_cm⁻¹": "62 121 156 159 168 336 420 421 422", "B3LYP-D4_atoms_Å": "Fe 0.000 0.000 0.000; F 0.355 1.638 1.031; F -0.143 -0.519 -1.893; F -1.900 -0.202 0.472; F 1.693 -0.922 0.392", "forms_compared_with_outer_waters": {"about": "Each is from its own search, and as DFT left it. Their free energies are by ωB97M-V and the learned potential's vibrations, and are unsure by about 10 kJ/mol. ", "forms": [{"form": "[FeF₄(H₂O)₂]²⁻", "spin": "quintet", "shape": "octahedral", "donors": {"F": 4, "H₂O": 2}, "free_energy_kJ_per_mol": 0}, {"form": "[FeF₄]²⁻", "spin": "quintet", "shape": "tetrahedral", "donors": {"F": 4}, "free_energy_kJ_per_mol": 1}]}, "its_clusters_with_outer_waters": [{"its_form_in_this_cluster": {"form": "[FeF₄(H₂O)₂]²⁻", "spin": "quintet", "shape": "octahedral", "donors": {"F": 4, "H₂O": 2}}, "hydrogen_bonds_given_to_the_outer_waters": 4, "hydrogen_bonds_taken_from_them": 9, "ωB97M-V_charge_on_them_e": -0.49, "B3LYP-D4_bonds_to_the_centre_Å": {"F": [2.04, 2.085, 2.101, 2.131], "H₂O": [2.214, 2.258]}, "ωB97M-V_chemical_potential_less_that_with_no_outer_waters_kJ_per_mol": -100.0}], "the_first_cluster's_B3LYP-D4_atoms_Å": "Fe 0.000 0.000 0.000; F 0.166 1.843 0.994; F -1.361 0.956 -1.257; F -1.573 -0.582 1.315; F 1.328 -1.081 1.110; O 1.718 0.384 -1.344; H 2.420 0.970 -0.982; H 1.555 0.673 -2.270; O -0.276 -1.861 -1.249; H -0.941 -2.424 -0.791; H -0.659 -1.596 -2.114; O 0.900 1.676 3.493; H 0.369 0.890 3.752; H 0.608 1.822 2.555; O -1.241 -0.469 -3.487; H -0.440 -0.059 -3.870; H -1.421 0.113 -2.709; O -0.252 3.106 -2.413; H -0.723 2.364 -1.964; H 0.407 3.396 -1.741; O 1.446 3.682 -0.260; H 0.913 3.010 0.258; H 2.329 3.259 -0.297; O 1.529 6.081 1.058; H 1.505 5.220 0.570; H 1.568 6.755 0.364; O -0.739 -0.591 3.779; H -1.088 -0.588 2.843; H -1.518 -0.456 4.338; O 3.613 1.925 -0.027; H 4.551 1.860 -0.257; H 3.506 1.446 0.841; O 1.027 1.233 -3.893; H 1.688 1.561 -4.521; H 0.604 2.036 -3.489; O 3.113 0.496 2.222; H 2.514 -0.167 1.792; H 2.482 0.990 2.796; O -1.845 -3.105 0.686; H -1.857 -2.152 0.968; H -1.010 -3.432 1.088; O 0.709 -3.533 1.792; H 1.281 -4.121 1.277; H 0.984 -2.613 1.532; O -3.693 1.709 -0.250; H -4.093 2.265 -0.934; H -2.825 1.430 -0.631"}], "notes_on_the_results": {"doubts": ["[FeF₄]²⁻: In a cluster with outer waters: It has an imaginary wavenumber of 112i cm⁻¹, which was counted as real, so it may not be a minimum."]}, "run_times": ["a search by a learned potential (OrbMol-v2, with a cheap continuum), with single points by B3LYP-D4 in C-PCM water in PySCF, 3 runs (3 to 13 atoms): 18 to 131 s each on 8 vCPUs (AMD EPYC).", "relaxation of the likeliest forms by B3LYP-D4 in C-PCM water, in PySCF, 7 runs (8 to 13 atoms): 91 to 962 s each on 8 vCPUs (AMD EPYC, Intel Xeon).", "a search by a learned potential (OrbMol-v2, with a cheap continuum), with single points and forces by B3LYP-D4 in C-PCM water in PySCF, 2 runs (11 to 13 atoms): 181 to 195 s each on 8 vCPUs (AMD EPYC).", "a search by a learned potential (OrbMol-v2, with a cheap continuum and a closed-shell stand-in for the centre), with single points by B3LYP-D4 in C-PCM water in PySCF, 2 runs (8 to 10 atoms): 92 to 103 s each on 8 vCPUs (AMD EPYC).", "a search by a learned potential (OrbMol-v2, with a cheap continuum and a closed-shell stand-in for the centre), with single points and forces by B3LYP-D4 in C-PCM water in PySCF, 2 runs (11 to 13 atoms): 168 to 182 s each on 8 vCPUs (AMD EPYC, Intel Xeon).", "relaxation of the likeliest forms by B3LYP-D4 in C-PCM water, in PySCF, 2 runs (3 to 5 atoms): 17 to 146 s each on 4 vCPUs (AMD EPYC).", "vibrations by B3LYP-D4 in C-PCM water, in PySCF, 4 runs (3 to 10 atoms): 5 to 195 s each on 4 vCPUs (AMD EPYC, Intel Xeon).", "def2-TZVPD single points in PySCF, in four functionals in SMD water, and in ωB97M-V also in C-PCM and a vacuum, 6 runs (1 to 13 atoms): 8 to 292 s each on 4 vCPUs (AMD EPYC, Intel Xeon).", "vibrations by B3LYP-D4 in C-PCM water, in PySCF (13 atoms): 173 s on 16 vCPUs (Intel Xeon).", "a search for forms with more bound waters by a learned potential (OrbMol-v2, with a cheap continuum), with single points by B3LYP-D4 in C-PCM water in PySCF, 2 runs (11 to 13 atoms): 43 to 49 s each on 8 vCPUs (AMD EPYC, Intel Xeon).", "a search of outer waters by a learned potential (OrbMol-v2, with a cheap continuum), 9 runs (37 to 49 atoms): 409 to 944 s each on 32 vCPUs (AMD EPYC, Intel Xeon).", "relaxation with outer waters by B3LYP-D4 in C-PCM water, in PySCF, 15 runs (37 to 49 atoms): 219 to 2,197 s each on 16 vCPUs (AMD EPYC, Intel Xeon).", "a search of outer waters by a learned potential (OrbMol-v2, with a cheap continuum), with a closed-shell stand-in for the centre, 6 runs (41 to 49 atoms): 441 to 1,471 s each on 32 vCPUs (AMD EPYC, Intel Xeon).", "def2-TZVPD single points in PySCF, in three functionals in SMD water, 6 runs (41 to 49 atoms): 676 to 1,230 s each on 16 vCPUs (AMD EPYC, Intel Xeon).", "vibrations with outer waters by B3LYP-D4 in C-PCM water, in PySCF, 8 runs (37 to 49 atoms): 590 to 1,980 s each on 32 vCPUs (AMD EPYC, Intel Xeon).", "single point by B3LYP-D4 in C-PCM water, in PySCF (1 atoms): 10 s on 4 vCPUs (AMD EPYC).", "def2-TZVPD single points in PySCF, in three functionals in SMD water, 3 runs (37 atoms): 510 to 528 s each on 8 vCPUs (AMD EPYC)."]}